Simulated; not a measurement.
{"formula": "In2Se", "space_group": "Pnnm", "property": "electric field gradients and quadrupole couplings", "method": {"name": "r²SCAN+rVV10", "program": "dft", "known_error": "In our tests on 74 crystals, 83 quadrupole couplings of various elements lay typically 10% from the measured ones, and within 25% four times in five, though small ones can be far off."}, "notes": ["The gradients are for atoms at rest. Vzz is the tensor's principal value of largest size. A coupling is the size of eQVzz/h, for the isotope's tabulated quadrupole moment Q (Stone, IAEA, INDC(NDS)-0833, 2021). A site's number counts its element's sites in the structure's order.", "Spin–orbit coupling is left out, which can move the gradients at and beside In. In our tests it moved some heavy elements' by next to nothing, and Bi's in Bi₂Se₃ by over half."], "caution": "Some of these results are doubtful; see the notes after them.", "values": {"sites": {"In1": {"Vzz_1e21_V_per_m2": -4.9, "asymmetry": 0.42, "Vzz_axis": "towards a neighbouring Se", "isotope": "115In", "quadrupole_coupling_size_MHz": 91.5, "highest_NQR_line_MHz": 15.0}, "In2": {"Vzz_1e21_V_per_m2": -8.67, "asymmetry": 0.66, "Vzz_axis": "at 51° to its shortest bond (to Se)", "isotope": "115In", "quadrupole_coupling_size_MHz": 162, "highest_NQR_line_MHz": 26.0}, "In3": {"Vzz_1e21_V_per_m2": -4.86, "asymmetry": 0.41, "Vzz_axis": "along b", "isotope": "115In", "quadrupole_coupling_size_MHz": 90.8, "highest_NQR_line_MHz": 14.9}, "In4": {"Vzz_1e21_V_per_m2": -4.09, "asymmetry": 0.57, "Vzz_axis": "at 85° to its shortest bond (to Se)", "isotope": "115In", "quadrupole_coupling_size_MHz": 76.3, "highest_NQR_line_MHz": 12.4}, "Se1": {"Vzz_1e21_V_per_m2": 5.84, "asymmetry": 0.42}, "Se2": {"Vzz_1e21_V_per_m2": -9.43, "asymmetry": 0.26}}}, "structure": {"cell": {"a": 11.352, "b": 15.187, "c": 3.868}, "sites": [["In", "4g", 0.0879, 0.1138, 0], ["In", "4g", 0.1842, 0.4794, 0], ["In", "4g", 0.2576, 0.7485, 0], ["In", "4g", 0.3936, 0.1297, 0], ["Se", "4g", 0.0685, 0.3195, 0], ["Se", "4g", 0.158, 0.9181, 0]], "relaxed_in": "r²SCAN+rVV10", "starting_structure": "a calculated one from the Materials Project"}, "ground_state": {"method": "r²SCAN+rVV10", "program": "dft", "energy_above_hull_meV_per_atom": 123, "magnetic_order": "none"}, "notes_on_the_results": {"notes": ["By Löwdin's projections, In1's p orbital along the axis of Vzz holds 0.46 electrons, and the two across it 0.42 each on average; In2's p orbital along the axis of Vzz holds 0.60 electrons, and the two across it 0.47 each on average; In3's p orbital along the axis of Vzz holds 0.54 electrons, and the two across it 0.49 each on average. These counts move charge from anions to cations, so they compare only between sites with like neighbours, and to about 0.03 electron. So small an imbalance says little about the gradient.", "At Se1 and Se2, a coarser mesh of k-points may change the gradient by up to a quarter, or by 0.04 × 10²¹ V/m² where it is small.", "The remaining notes are on the crystal's structure and ground state.", "Another structure of this formula, one from Alexandria in space group P-3m1, lies 74 meV per atom below the crystal."]}, "run_times": {"this_property": ["r²SCAN+rVV10 single point with electric field gradients, 2 runs (24 atoms): 19 s (162 k-points) and 25 s (264 k-points) on 16 vCPUs (AMD EPYC).", "r²SCAN+rVV10 single point (24 atoms, 162 k-points): 48 s on 16 vCPUs (AMD EPYC).", "Together these used 25 vCPU-minutes."]}}